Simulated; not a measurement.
{"series": "Capture at the (-2/-3) level of Ga_Al in α-Al₂O₃, alone and with a neighbouring defect", "what_changes": "the neighbour", "about": "These values are gathered from the members' own records, and the series may have further members that aren't given here. A pair of members is compared in the methods that have both. The methods disagree on it if two put it in opposite orders, each by more than any stated margin, and it's otherwise too close to tell if one is within that margin. Signs are counted likewise. A percentage is null where the mean size is within the margin. Agreement between methods doesn't show that they're right.", "quantities": [{"quantity": "the level above the valence band, in eV", "methods_and_checks": ["DFT, in supercells of 120 to 224 sites, with the screened hybrid HSE06, r²SCAN with 1/ε∞ of exact exchange (DD-r²SCAN), the middle-range hybrid HISS and plain r²SCAN. Each has its own band edges and its own curves, along the line between the two charges' minima. A small v is a vacancy. HSE06's levels passed their lab check, missing 55 measured ones, mostly in Si, Ge and GaN, by 0.13 eV on average (10% of the gap), while HISS's and r²SCAN's failed it. HSE06's differences within a host missed by 0.14 eV, nearly their own mean size, its only three in oxides were about 0.4 eV too shallow, and no gate oxide or silicon nitride was checked."], "members": [{"member": "Ga_Al–v_Al", "HSE06": 1.88, "DD-r²SCAN": 2.96, "HISS": 2.41, "r²SCAN": 1.24}, {"member": "C_Al–Ga_Al", "note": "-2 is never the stable charge. -3 is never the stable charge. Its own record has further notes.", "HSE06": 5.81, "DD-r²SCAN": 6.88, "HISS": 6.37, "r²SCAN": 5.1}, {"member": "Ga_Al–Mg_Al", "note": "-2 is never the stable charge. Its own record has further notes.", "HSE06": 7.5, "DD-r²SCAN": 8.74, "HISS": 8.23, "r²SCAN": 6.77}, {"member": "Ga_Al–Si_Al", "note": "-2 is never the stable charge. Its own record has further notes. In Ga_Al–Si_Al(-2), Si has left its site. In Ga_Al–Si_Al(-3), Si has left its site.", "HSE06": 6.89, "DD-r²SCAN": 7.98, "HISS": 7.49, "r²SCAN": 6.14}, {"member": "Ca_Al–Ga_Al", "note": "-2 is never the stable charge. Its own record has further notes.", "HSE06": 7.41, "DD-r²SCAN": 8.65, "HISS": 8.14, "r²SCAN": 6.68}, {"member": "Ga_Al–Zn_Al", "note": "-2 is never the stable charge. Its own record has further notes.", "HSE06": 7.48, "DD-r²SCAN": 8.73, "HISS": 8.22, "r²SCAN": 6.76}], "agreement": {"margin": 0.03, "all methods": {"on_each_member's_sign": {"agree": 6, "disagree": 0}, "on_each_pair's_order": {"agree": 14, "disagree": 0, "too_close_to_tell": 1}}, "DD-r²SCAN against HSE06": {"on_each_member's_sign": {"agree": 6, "disagree": 0}, "on_each_pair's_order": {"agree": 14, "disagree": 0, "too_close_to_tell": 1}, "mean_difference": 1.16, "mean_absolute_difference_as_percent_of_the_mean_size": 18.9, "mean_absolute_difference_in_changes_between_members_as_percent_of_their_mean_size": 4.5}, "HISS against HSE06": {"on_each_member's_sign": {"agree": 6, "disagree": 0}, "on_each_pair's_order": {"agree": 14, "disagree": 0, "too_close_to_tell": 1}, "mean_difference": 0.648, "mean_absolute_difference_as_percent_of_the_mean_size": 10.5, "mean_absolute_difference_in_changes_between_members_as_percent_of_their_mean_size": 5.0}, "r²SCAN against HSE06": {"on_each_member's_sign": {"agree": 6, "disagree": 0}, "on_each_pair's_order": {"agree": 14, "disagree": 0, "too_close_to_tell": 1}, "mean_difference": -0.713, "mean_absolute_difference_as_percent_of_the_mean_size": 11.6, "mean_absolute_difference_in_changes_between_members_as_percent_of_their_mean_size": 1.8}}}, {"quantity": "the mean of the two charges' relaxation energies, in eV", "methods_and_checks": ["DFT, in supercells of 120 to 224 sites, with the screened hybrid HSE06, r²SCAN with 1/ε∞ of exact exchange (DD-r²SCAN), the middle-range hybrid HISS and plain r²SCAN. Each has its own band edges and its own curves, along the line between the two charges' minima. A small v is a vacancy. These missed their lab check: 20 in HSE06, mostly in GaN, were too large by 0.17 eV on average (53% of their mean), as an offset and not a factor, though changes within a host were good to 28%."], "members": [{"member": "Ga_Al–v_Al", "note": "HSE06's rests on an extended curve.", "HSE06": 1.36, "DD-r²SCAN": 1.65, "HISS": 1.64, "r²SCAN": 0.59}, {"member": "C_Al–Ga_Al", "note": "-2 is never the stable charge. -3 is never the stable charge. Its own record has further notes.", "HSE06": 1.45, "DD-r²SCAN": 1.58, "HISS": 1.6, "r²SCAN": 1.36}, {"member": "Ga_Al–Mg_Al", "note": "-2 is never the stable charge. Its own record has further notes. r²SCAN's rests on an extended curve.", "HSE06": 1.64, "DD-r²SCAN": 1.8, "HISS": 1.84, "r²SCAN": 1.58}, {"member": "Ga_Al–Si_Al", "note": "-2 is never the stable charge. Its own record has further notes. In Ga_Al–Si_Al(-2), Si has left its site. In Ga_Al–Si_Al(-3), Si has left its site.", "HSE06": 1.67, "DD-r²SCAN": 1.86, "HISS": 1.88, "r²SCAN": 1.57}, {"member": "Ca_Al–Ga_Al", "note": "-2 is never the stable charge. Its own record has further notes. r²SCAN's rests on an extended curve.", "HSE06": 1.68, "DD-r²SCAN": 1.83, "HISS": 1.87, "r²SCAN": 1.63}, {"member": "Ga_Al–Zn_Al", "note": "-2 is never the stable charge. Its own record has further notes. r²SCAN's rests on an extended curve.", "HSE06": 1.63, "DD-r²SCAN": 1.79, "HISS": 1.84, "r²SCAN": 1.57}], "agreement": {"margin": 0.03, "all methods": {"on_each_member's_sign": {"agree": 6, "disagree": 0}, "on_each_pair's_order": {"agree": 8, "disagree": 1, "too_close_to_tell": 6}}, "DD-r²SCAN against HSE06": {"on_each_member's_sign": {"agree": 6, "disagree": 0}, "on_each_pair's_order": {"agree": 10, "disagree": 1, "too_close_to_tell": 4}, "mean_difference": 0.18, "mean_absolute_difference_as_percent_of_the_mean_size": 11.5, "mean_absolute_difference_in_changes_between_members_as_percent_of_their_mean_size": 40.5}, "HISS against HSE06": {"on_each_member's_sign": {"agree": 6, "disagree": 0}, "on_each_pair's_order": {"agree": 9, "disagree": 1, "too_close_to_tell": 5}, "mean_difference": 0.207, "mean_absolute_difference_as_percent_of_the_mean_size": 13.1, "mean_absolute_difference_in_changes_between_members_as_percent_of_their_mean_size": 31.7}, "r²SCAN against HSE06": {"on_each_member's_sign": {"agree": 6, "disagree": 0}, "on_each_pair's_order": {"agree": 11, "disagree": 0, "too_close_to_tell": 4}, "mean_difference": -0.188, "mean_absolute_difference_as_percent_of_the_mean_size": 12.0, "mean_absolute_difference_in_changes_between_members_as_percent_of_their_mean_size": 165.2}}}, {"quantity": "the classical barrier to capturing an electron, in eV, where the level is in the gap and the curves give one under 2.5", "methods_and_checks": ["DFT, in supercells of 120 to 224 sites, with the screened hybrid HSE06, r²SCAN with 1/ε∞ of exact exchange (DD-r²SCAN), the middle-range hybrid HISS and plain r²SCAN. Each has its own band edges and its own curves, along the line between the two charges' minima. A small v is a vacancy. These missed their lab check: half of 16 in HSE06 were 0.12 to 2.3 eV where the measured activation energy is under 0.09, so a high one doesn't show that the real capture is slow."], "members": [{"member": "Ga_Al–v_Al", "note": "HSE06's is over 2.5."}, {"member": "C_Al–Ga_Al", "note": "-2 is never the stable charge. -3 is never the stable charge. Its own record has further notes."}, {"member": "Ga_Al–Mg_Al", "note": "-2 is never the stable charge. Its own record has further notes.", "DD-r²SCAN": 0.02, "HISS": 0.06}, {"member": "Ga_Al–Si_Al", "note": "-2 is never the stable charge. Its own record has further notes. In Ga_Al–Si_Al(-2), Si has left its site. In Ga_Al–Si_Al(-3), Si has left its site.", "HSE06": 0.04, "DD-r²SCAN": 0.02, "HISS": 0.0, "r²SCAN": 0.06}, {"member": "Ca_Al–Ga_Al", "note": "-2 is never the stable charge. Its own record has further notes.", "DD-r²SCAN": 0.02, "HISS": 0.05}, {"member": "Ga_Al–Zn_Al", "note": "-2 is never the stable charge. Its own record has further notes.", "DD-r²SCAN": 0.02, "HISS": 0.06}]}]}